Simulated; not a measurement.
{"formula": "BaNi4O8", "space_group": "R-3m", "property": "altermagnetism and spin splitting", "method": {"name": "r²SCAN+U (U = 2.4 eV on Ni)", "program": "dft", "known_error": "Its classing of a given order agreed with a second analysis for all 137 antiferromagnets in our tests, so it is as sure as the calculated order and structure."}, "notes": ["The remaining notes are on the crystal's structure and ground state.", "In our tests on oxides of divalent Mn or Ni, the gap in r²SCAN with a U was mostly too narrow, by up to 1.8 eV.", "r²SCAN+U can choose the wrong magnetic order, or give one to a crystal that really has none."], "structure": {"cell": {"a": 5.674, "c": 19.098}, "sites": [["Ba", "3a", 0, 0, 0], ["Ni", "3b", 0, 0, 0.5], ["Ni", "9d", 0.5, 0, 0.5], ["O", "6c", 0, 0, 0.2167], ["O", "18h", 0.1565, 0.8435, 0.1151]], "relaxed_in": "r²SCAN+U (U = 2.4 eV on Ni)", "starting_structure": "a calculated one from the Materials Project"}, "values": {"is_altermagnet": false, "largest_spin_moment_within_a_sphere_μB": 1.67}, "ground_state": {"method": "r²SCAN+U", "program": "dft", "energy_above_hull_meV_per_atom": 41, "magnetic_order": "antiferromagnetic"}, "notes_on_the_results": {"notes": ["In the calculated order, spins are opposed in 2/3 of the Ni1–Ni1 pairs at 5.67 Å and in 1/3 at 7.16 Å. An element's sites are numbered as they come in the structure. The real crystal's pattern can be another.", "It isn't an altermagnet, since a translation takes one spin's atoms to the other's, which makes the two spins' bands the same at every k-point. None of the orders that were searched is one."]}}